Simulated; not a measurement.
{"formula": "Ti3Ni2Si3", "space_group": "Cmcm", "property": "optical response and colour of a metal", "method": {"name": "r²SCAN", "program": "dft", "known_error": "In our tests on 21 metals, its reflectance near 633 nm missed the measured one by 4 percentage points in the median, but by 19 to 28 in copper, TiN and AuAl₂, and in an earlier test by 38 in VN."}, "notes": ["The spectrum is that of independent particles, without local fields or spin–orbit coupling. The free electrons' damping isn't calculated, but taken as 0.1 eV. The transitions between bands are smeared by 0.1 eV, and their lifetimes, which would smooth peaks and dips, are left out.", "A reflectance is a flat surface's at normal incidence, and the colour is that of its mirror reflection in daylight. They and ε are means over polarisations. The film is free-standing and has that mean ε, and the sunlight is AM1.5G. The sphere is far smaller than the wavelength, and a value for a range is a mean over photon energy.", "The lowest plasmon is taken as the first energy at which ε₁ rises through zero with an ε₂ under 2, or under 5 if that zero is sharp. The strongest peak of energy loss can lie far higher. Over 8 eV ε₁ often grazes zero, so the plasmon can be many eV wide, and another zero could have counted. Its energy hasn't been tested against measurement."], "structure": {"cell": {"a": 3.698, "b": 9.543, "c": 12.271}, "sites": [["Ti", "4c", 0, 0.138, 0.25], ["Ti", "8f", 0, 0.4307, 0.1182], ["Ni", "8f", 0, 0.2779, 0.5886], ["Si", "4c", 0, 0.8473, 0.25], ["Si", "8f", 0, 0.1089, 0.0429]], "relaxed_in": "r²SCAN", "starting_structure": "a guess, made by putting other elements into another crystal's structure, and relaxing or resizing it with learned potentials"}, "values": {"unscreened_plasma_energy_of_free_electrons_eV": 2.96, "least_unscreened_plasma_energy_over_polarisations_eV": 2.54, "polarisation_of_plasmon_and_onset": "along b", "lowest_plasmon_eV": 18.98, "interband_onset_eV": null, "reflectance_percent": {"450 nm": 46, "550 nm": 49, "633 nm": 51, "650 nm": 52}, "permittivity_at_633_nm": {"ε1": 2.8, "ε2": 19}, "interband_ε2": {"0.5 eV": 42, "0.75 eV": 46, "1 eV": 31, "1.25 eV": 27, "1.5 eV": 22, "2 eV": 19, "3 eV": 13, "5 eV": 10}, "colour_CIELAB": {"L*": 76, "a*": -1, "b*": 3, "C*": 3}, "sunlight_absorbed_by_an_opaque_piece_percent": 47, "daylight_through_a_10_nm_film_percent": 24, "width_of_hyperbolic_range_eV": 0.0, "absorption_of_a_small_sphere_in_water_um2_per_um3": {"400 to 700 nm": 14, "700 to 1350 nm": 5.3}, "mean_interband_ε2_from_800_to_2500_nm": 34}, "ground_state": {"method": "r²SCAN", "program": "dft", "energy_above_hull_meV_per_atom": 34, "magnetic_order": "none"}, "notes_on_the_results": {"notes": ["The free electrons' plasma energy is 2.96 eV (2.5 along a, 3.3 along b and 3.0 along c). The plasmon is given for light polarised along b, where the crystal conducts best. That polarisation's ε₁ first rises through zero at 0.70 eV, but with an ε₂ of 37 that is too damped to count as a plasmon. The lowest zero that is sharp, or has little loss, is the plasmon at 18.98 eV.", "For light polarised along b, the ε₂ of the transitions between bands is already over 1 at 0.3 eV, the lowest energy that is looked at, so no onset is given. A clear window, in which it stays under 1 just above the plasmon, is looked for only where the plasmon lies under 5 eV.", "At 633 nm, depending on the polarisation, it reflects 48% along a, 54% along b and 51% along c, a contrast of 6 points.", "The absorption of a small sphere of it in water has no strong, clear peak between 0.5 and 5 eV, but rises to 40 μm² per μm³ by 5 eV. The sphere's plasmon needs ε₁ near −3.5 and a small ε₂.", "From 6.00 eV to 6.88 eV, ε₁ is negative for one polarisation and positive for another, and that is the widest of several such stretches. But to count as hyperbolic it has to be larger in size than ε₂ in both, and no such range is 0.05 eV wide. Within that stretch it comes nearest at 6.68 eV, where ε is −0.87 + 7.5i along a, 0.77 + 8.7i along b and −0.43 + 8.0i along c."]}, "run_times": {"this_property": ["r²SCAN single point with independent-particle optics (16 atoms, 288 k-points, 144-point k-mesh for the optics, 204 bands, k·p interpolation between the k-points): 3.2 min on 4 vCPUs (AMD EPYC)."]}}